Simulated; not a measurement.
{"formula": "MgO", "space_group": "Fm-3m", "property": "point defect", "of": {"defect": "Na on Mg's site"}, "method": {"name": "r²SCAN supercell at one k-point, searched from several starting structures in PBEsol, corrected for its size, and set against HSE06's band edges, with the energies of the states that are stable or nearly so from a larger supercell of 160 atoms", "program": "VASP 6.6.1, with our DFT code for the band edges and the permittivity, and pydefect 0.10.1 for the correction", "known_error": "Twenty-four acceptors' levels were 0.26 eV from measured ones on average, and mostly too deep, and localised holes were up to 0.8 eV too deep; formation energies were 0.5 eV off for Schottky and Frenkel pairs, nearly all in halides, and a like calculation of neutral oxygen vacancies was 0.8 eV off; those tests had no larger supercell, with which 21 acceptors' error fell from 0.22 to 0.16 eV."}, "notes": ["Charges from +1 to −1 were calculated, in a supercell of 78 atoms whose images lie 9.9 Å apart. There, at one mean-value k-point, away from Γ, VASP relaxed nine defect structures with PBEsol, and then, with r²SCAN, the best at each charge that the defect held. A relaxation stops, often at its first step in the second functional, once it is predicted to gain under 4 meV more in the first or 8 meV in the second, and that gain is counted. One that runs out of steps may have up to 50 meV left. The size correction (after Kumagai and Oba) uses a static permittivity of 9.8.", "The remaining notes are on the crystal's structure and ground state.", "The gap in r²SCAN is typically 20 to 30% too narrow, by our tests."], "caution": "Some of these results are doubtful; see the notes after them.", "values": {"host_band_gap_eV": 6.54, "stable_charges": [0, -1], "further_charges_may_be_stable": true, "transition_levels": [{"charges": "0/-1", "above_valence_band_eV": 1.17, "below_conduction_band_eV": 5.37, "kind": "hole localised at the defect"}], "formation_energy_with_fermi_level_at_valence_band_top_eV": {"0": 1.42, "-1": 2.59}, "formation_energy_with_fermi_level_in_mid_gap_eV": -0.68, "growth_for_these_energies": {"favours_the_defect": "most", "chemical_potentials_from_elements_at_0_K_eV": {"Na": -1.48, "Mg": -4.85}, "in_equilibrium_with": ["O₂ gas at 1000 K and 1 bar", "solid Na₂O from the Materials Project"]}, "unpaired_electrons": {"0": 1, "-1": 0}, "capture_of_a_carrier": {"charge_before": 0, "captures": "electron", "zero_phonon_line_eV": 5.37, "relaxation_energy_eV": 1.11, "mean_phonon_energy_meV": 68, "huang_rhys_factor": 16.3, "classical_barrier_to_nonradiative_capture_eV": 4.1, "emission_peak_if_radiative_eV": 4.26, "emission_width_at_300_K_eV": 0.7}}, "structure": {"cell": {"a": 4.204}, "sites": [["Mg", "4a", 0, 0, 0], ["O", "4b", 0.5, 0.5, 0.5]], "relaxed_in": "r²SCAN", "starting_structure": "a measured one from the Crystallography Open Database"}, "ground_state": {"method": "r²SCAN", "program": "our DFT code", "energy_above_hull_meV_per_atom": 0, "magnetic_order": "none"}, "notes_on_the_results": {"notes": ["Aligned by the mean electrostatic potential, HSE06's valence-band top lies 0.84 eV below r²SCAN's, and its conduction-band bottom 0.04 eV above r²SCAN's, whose gap is 5.66 eV with the supercell's settings. Unless it is said below, a deep level stays put while those edges move, so its depth changes by that edge's shift.", "With r²SCAN, VASP also relaxed the states that are stable or nearly so in a larger supercell, of 160 atoms whose images lie 12.6 Å apart, and corrected them likewise. That changed their energies by +0.02 eV at 0 with the hole trapped and −0.01 eV at −1. The results include those changes, while the structures, the relaxation that follows a capture and any other state's energy are the first cell's. Counting from the valence-band top, the first cell alone gave (0/−1) at 1.20 eV.", "At the level (0/−1) the hole is localised on a single O (one with 5 Mg and 1 Na neighbours). Its energy is taken from the orbital that it empties, in the distorted cell with that orbital filled, since r²SCAN would spread it out, and moves with the valence-band top from r²SCAN to HSE06. It isn't known whether the defect can turn positive, since no starting structure put a second hole into the first one's distortion.", "At a charge of −1, it has 6 O at 2.21 Å, where Mg had 6 O at 2.10 Å. At a charge of 0 the defect has the localised hole. 72% of its orbital is on one O. The O's 5 bonds to Mg, of 2.01 to 2.09 Å, lengthen by between 0.08 and 0.15 Å, and its bond to Na, of 2.21 Å, hardly changes.", "At a charge of 0 the defect can capture an electron from the conduction-band bottom, which frees 5.37 eV. The atoms then move, by 1.2 amu^½ Å in mass-weighted distance, and give 1.11 eV to phonons, so the emission peaks at 4.26 eV. Of that relaxation, 0.46 eV is the correction for the cell's size, mostly for the ions' polarisation beyond it. The motion and its forces are only those within the cell. By the forces that set off that motion, the phonons' mean energy is 68 meV, and so the Huang–Rhys factor is 16. That makes the band 0.65 eV wide at half its height in the cold, and 0.70 eV at 300 K. The two states' parabolas cross 4.1 eV up, which is the classical barrier to capture without light. Any error in HSE06's gap passes into these energies. Stiff modes rule the phonons' mean energy, so the Huang–Rhys factor is a lower bound. In our tests in GaN, this method's emission peaks were 0.15 to 0.9 eV too low.", "By this method a hole also traps itself in the perfect crystal, by 0.33 eV, so no more than the rest of its depth binds it to the defect.", "With the Fermi level at the valence-band top, the formation energy is 3.42 eV at a charge of +1. By these runs that charge is never stable, and in a larger cell the defect may not keep it.", "O₂ is taken as no richer than at 1000 K and 1 bar, and all else is at 0 K. With the Fermi level less than 3.95 eV below the conduction-band bottom its energy is below zero, so it would form until it had pushed the Fermi level back.", "Only the nearest neighbours are listed, so longer bonds may be left out. HSE06 often makes so wide a gap too narrow, by a few tenths of an eV or, in the widest, by over 2 eV, so levels may lie further from one edge or both than is given, and one just inside the true gap may be missed. The edges' error also passes into the formation energies of charged states, and of those with a shallow or localised carrier.", "The functionals r²SCAN, HSE06 and DD-RSH-CAM agree that this defect can turn negative (an acceptor level), but not on whether it can also turn positive (a donor level): in r²SCAN and HSE06 it is stable at a charge of 0 and −1; in DD-RSH-CAM at +1, 0 and −1. A level counts here however deep it is, and needn't dope the crystal. Further charges may be stable in each. The one level that can be compared is (0/−1): r²SCAN and DD-RSH-CAM put it 18% and 21% of the way up their gaps, and differ by 3% of the gap. Levels that aren't settled in HSE06 are left out of this comparison, and the functionals may differ more on those. These results aren't independent: each hybrid starts from r²SCAN's structures and spins and tries no other charge, and r²SCAN takes HSE06's band edges.", "Across a series of dopants on Mg's site in this crystal, r²SCAN and HSE06 mostly agree on the trend of the levels that both give as values. Among 6 dopants, 26 pairs of those levels have the same charges and lie at least 5% of the gap apart in some functional, and both put 25 of these pairs in the same order. That leaves out any level that one of them doesn't settle, on which they may agree less. On whether a dopant can turn positive, negative, both or neither anywhere in the gap, they agree for 7 of the 9 whose stable charges both give. DD-RSH-CAM has too few of those levels to be compared.", "The remaining notes are on the crystal's structure and ground state.", "Learned potentials relaxed some other structures of this formula and put them higher, and DFT didn't calculate them, so one may still be lower."]}, "run_times": {"this_property": ["Our DFT code, r²SCAN single point (2 atoms, 8×8×8 k-mesh): 4 s on 4 vCPUs (Intel Xeon).", "Our DFT code, HSE06 single point (2 atoms, 7×7×7 k-mesh): 2 s on 16 vCPUs (Intel Xeon).", "Our DFT code, r²SCAN single point with band energies (2 atoms, 10×10×10 k-mesh, bands at 4 k-points): 6 s on 4 vCPUs (Intel Xeon).", "Our DFT code, r²SCAN DFPT Γ-point phonons, permittivity and Born charges with their ground state (2 atoms, 8×8×8 k-mesh, further k-points of its own for the field's response): 7 s on 4 vCPUs (Intel Xeon).", "pydefect, finite-size charge corrections, 14 runs: 2 s each on 4 vCPUs (AMD EPYC), summing to 28 s.", "Its runs, timed or not, include those on the perfect crystal, and any on an element, but not those behind its hull of competing phases."]}}